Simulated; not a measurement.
{"formula": "CsLiCoSe2", "space_group": "I-4m2", "property": "Bader charges", "method": {"name": "r²SCAN+rVV10, with Bader's analysis of the density", "program": "our DFT code", "known_error": "In our tests on over 100 crystals, our DFT code's and VASP's mean charges of an element differed by 0.01 e in the median, and by about 0.3 e at most, in perchlorates, where our DFT code's match a calculation with all the electrons."}, "notes": ["A Bader charge is not an oxidation state: in a salt it's usually smaller, and in an alloy it also counts how the atoms share the space.", "Our own script averages the atoms' charges, and gives any maximum of the density on a bond between two like atoms of a non-metal or metalloid to those atoms.", "The remaining notes are on the crystal's structure and ground state.", "Without a U, the gap in r²SCAN+rVV10 of a compound with moments on an open d shell can be several times too narrow.", "r²SCAN+rVV10 can choose the wrong magnetic order, or give one to a crystal that really has none."], "values": {"mean_charges_e": {"Cs": 0.79, "Li": 0.87, "Co": 0.72, "Se": -1.18}, "mean_basin_volumes_Å3": {"Cs": 35.3, "Li": 3.3, "Co": 14.9, "Se": 35.1}}, "structure": {"cell": {"a": 4.143, "c": 14.417}, "sites": [["Cs", "2a", 0, 0, 0], ["Li", "2c", 0, 0.5, 0.25], ["Co", "2d", 0, 0.5, 0.75], ["Se", "4e", 0, 0, 0.3441]], "relaxed_in": "r²SCAN+rVV10", "starting_structure": "a calculated one from the Alexandria database"}, "ground_state": {"method": "r²SCAN+rVV10", "program": "our DFT code", "energy_above_hull_meV_per_atom": 0, "magnetic_order": "antiferromagnetic"}, "run_times": {"this_property": ["Our DFT code, r²SCAN+rVV10 single point with Bader charges (10 atoms, 160 k-points, spin-polarised): 26 s on 16 vCPUs (Intel Xeon)."]}}